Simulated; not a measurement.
{"formula": "OsAs2", "space_group": "Pnnm", "property": "relaxed structure and ground state", "method": {"name": "revPBE+D3", "program": "dft", "in_general": "The crystal is relaxed with density functional theory in a plane-wave PAW code, using revPBE+D3, with spin. That is revPBE, a GGA functional, with the D3(BJ) correction for dispersion forces. DFT starts from a learned potential's guess (PET-MAD or PET-OMat) where that lies near the starting structure, and from the starting structure too where the guess goes far. A few collinear magnetic orders are tried wherever a moment survives, and the relaxation keeps the starting symmetry unless such an order lowers it. All this is at 0 K, for perfectly ordered crystals, without zero-point energy, spin–orbit coupling or a Hubbard U."}, "values": {"volume_Å3_per_atom": 16.63, "density_g_per_cm3": 11.32, "formation_energy_eV_per_atom": -0.269, "band_gap_eV": 0.7, "least_direct_gap_eV": 0.96, "magnetic_order": "none"}, "structure": {"cell": {"a": 5.409, "b": 6.176, "c": 2.987}, "sites": [["Os", "2a", 0, 0, 0], ["As", "4g", 0.1688, 0.3654, 0]], "relaxed_in": "revPBE+D3", "starting_structure": "a measured one from the Crystallography Open Database", "before_relaxation": {"space_group": "Pnnm", "cell": {"a": 5.412, "b": 6.19, "c": 3.013}, "sites": [["Os", "2a", 0, 0, 0], ["As", "4g", 0.1701, 0.3671, 0]]}}, "measured": ["Measured at an unlisted temperature: a = 5.412 Å, b = 6.190 Å and c = 3.013 Å (Acta Chemica Scandinavica A 31, 253, 1977; COD 9009917). The relaxed volume is 1.1% smaller. In the measured cell, the relaxed fractional coordinates put every atom within 0.02 Å of its measured place."], "notes_on_the_results": {"notes": ["Relaxed OsAs₂: space group Pnnm, 6 atoms in the primitive cell, 16.63 Å³ per atom, 11.32 g/cm³", "Neighbours: Os has 6 As (2 at 2.43 and 4 at 2.48 Å) and 2 Os at 2.99 Å [OsAs₆ octahedron, angles 74 to 106°]. As has 3 Os (1 at 2.43 and 2 at 2.48 Å) and 1 As at 2.47 Å.", "Formation energy: −0.269 eV per atom, from hcp Os (space group P6_3/mmc) and grey As (space group R-3m).", "Magnetism: no moments survive from a start with parallel spins.", "Band gap (revPBE+D3): 0.70 eV, indirect, from a point near k = (0, 0.39, 0.19) to a point near k = (0, 0, 0.22). The least direct gap is 0.96 eV, at a point near k = (0.01, 0.26, 0.23). Here k is in the reciprocal axes of the conventional cell."]}, "run_times": {"this_calculation": ["The learned potential PET-MAD, first guess at the structure, which DFT may not use (6 atoms): 12 s on 4 vCPUs (AMD EPYC).", "revPBE+D3 single point, 3 runs (6 atoms): from 5 s (90 k-points, spin-polarised) to 6 s (480 k-points) on 4 vCPUs (AMD EPYC), summing to 16 s.", "revPBE+D3 relaxation (6 atoms, 168 k-points, 7 steps): 7 s on 4 vCPUs (AMD EPYC).", "revPBE+D3 single point with band energies, 3 runs (6 atoms, 224 k-points): from 4 s (bands at 32 k-points) to 7 s (bands at 228 k-points) on 4 vCPUs (AMD EPYC), summing to 16 s.", "s-dftd3, D3 dispersion energies at several volumes (6 atoms): 1 s on 4 vCPUs (AMD EPYC).", "Together these used 3.5 vCPU-minutes."]}}